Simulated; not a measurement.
{"formula": "AgAsSe", "space_group": "P2_1", "property": "plasma frequency and Fermi velocity", "method": {"name": "r²SCAN", "program": "The DFT code and BoltzTraP2 26.3.1", "known_error": "In our tests on 28 metals, its plasma frequencies missed the measured ones by 13% in the median and were mostly too high, most of all in the magnets Fe and FeSn, at 1.7 and 2.6 times the measured."}, "notes": ["The remaining notes are on the crystal's structure and ground state.", "r²SCAN puts Cu's and Ag's filled d levels too high, so such a compound's gap is typically 0.6 to 1.1 eV too narrow, and can close."], "caution": "Some of these results are doubtful; see the notes after them.", "values": {"plasma_frequency_eV": null, "rms_fermi_velocity_1e5_m_per_s": null, "resistivity_times_mean_free_path_1e-16_ohm_m2": null}, "structure": {"cell": {"a": 4.782, "b": 3.822, "c": 7.853, "beta": 90.83}, "sites": [["Ag", "2a", 0.1452, 0, 0.3898], ["As", "2a", 0.329, 0.1382, 0.9854], ["Se", "2a", 0.3526, 0.2912, 0.6868]], "relaxed_in": "r²SCAN", "starting_structure": "a calculated one from the Alexandria database"}, "ground_state": {"method": "r²SCAN", "program": "dft", "energy_above_hull_meV_per_atom": 84, "magnetic_order": "none"}, "notes_on_the_results": {"notes": ["BoltzTraP2 interpolated the bands from 8050 irreducible k-points. The sums over the Fermi surface are at 300 K, without spin–orbit coupling. The plasma frequency is Drude's, unscreened. All electrons are taken to have one mean free path λ, which isn't calculated. Correlations that make electrons heavier are left out. The figures below failed a check, so they are only a guide, and aren't given as values.", "The plasma frequency is 0.49 eV along b, 0.40 at 4° from [101] and 0.36 at 23° from [10−1], with a root mean square of 0.42. The root-mean-square velocity is 3.25 × 10⁵ m/s. On their own k-mesh, these sums have 0.015 states per eV and atom at the Fermi level.", "The resistivity times λ is 772 × 10⁻¹⁶ Ω m² along b, 1100 at 4° from the normal to the bc plane and 1600 at 4° from c, with a harmonic mean of 1100. A product of over 999 isn't given as a value, since it is only rough, and the k-mesh's noise can make it far too low.", "With under 0.02 states per eV and atom at the Fermi level the sums are unsure, since the k-meshes may miss or misjudge such small pockets of carriers.", "The remaining notes are on the crystal's structure and ground state.", "Another structure of this formula, one from the Materials Project in space group Pnma, lies 53 meV per atom below the crystal."]}, "run_times": {"this_property": ["r²SCAN single point with band energies (6 atoms, 320 k-points, bands at 143 k-points): 32 s on 4 vCPUs (AMD EPYC).", "r²SCAN single point with band energies, 12 runs (6 atoms, 320 k-points): from 14 s (bands at 320 k-points) to 49 s (bands at 2,013 k-points) on 16 vCPUs, summing to 5.8 min.", "BoltzTraP2, band interpolation and Boltzmann transport, 4 runs (6 atoms, 3 bands): from 2 s (143 irreducible k-points) to 38 s (2,863 irreducible k-points) on 4 vCPUs (Intel Xeon), summing to 48 s.", "BoltzTraP2, band interpolation and Boltzmann transport (6 atoms, 3 bands, 8,050 irreducible k-points): 2.2 min on 32 vCPUs (AMD EPYC).", "Together these used 2.8 vCPU-hours."]}}